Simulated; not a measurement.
{"film": "amorphous InGaZnO₄ of low density (5.53 g/cm³)", "defect": "one H in an oxygen vacancy", "method": "Plane-wave PAW DFT in VASP 6.6.1, with the potentials In_d, Ga_d_GW, Zn, O and H, at 450 eV, in a periodic amorphous cell of about 72 metal atoms, made self-consistent at the one k-point (¼, ¼, ¼). Each run begins with a rough one in PBEsol, which in a charged cell gives a BRMIX warning, as it starts from neutral atoms. Every run is a single point at a structure that r²SCAN relaxed in our DFT code, in a cell that a learned potential had quenched. A defect's structure is a minimum from a search about one site. It needn't be the lowest there, nor its charge the stable one. The cell has one defect for about 100 O, and a uniform background cancels any charge. Its O are matched to the perfect film's by the least movement, which also names any vacant site, and a distance from the defect is from the nearest of that site and its H. r²SCAN and LAK are meta-GGAs, and HSE06 is a screened hybrid. A quadrupole coupling, as NMR sees it, is C_Q = eQV_zz/h, where V_zz is the largest principal value in size of the electric field gradient at the nucleus, with the atoms at rest and no spin. η is that tensor's asymmetry, from 0 to 1, and near 1 the sign of C_Q means little. Q is 2.85783 for ²H, −25.58 for ¹⁷O, 772 for ¹¹⁵In, 107 for ⁷¹Ga and 122 for ⁶⁷Zn, in mb (Pyykkö, Mol. Phys. 116, 1328, 2018), the last good to 8%. The cores are frozen, so their polarisation is left out. The atoms described are any H, any hydroxyl's O, the nearest metal to any H on metal and, where electrons are trapped, the nearby metal or pair of metals whose spheres gain most s electrons in r²SCAN. Beside an H, those must also match the metals that hold the electrons in our DFT code. If that leaves no O or no metal, the most changed one is added, which is that within 4 Å whose 1s level the defect moves most, up or down. In, Ga and Zn count as bonded to O within 2.65, 2.35 and 2.5 Å, and to H within 2.45, 2.2 and 2.25, and H to O within 1.3.", "film's_making": "The film is modelled by 8 cubic, periodic and stoichiometric cells of 168 atoms, with no surface and no hydrogen of their own. A learned potential cooled each from a melt, at 10 K/ps from 1,900 to 700 K, in a swollen box that it then released, which left it less dense, with wider voids. r²SCAN relaxed the cells to zero pressure, though a cube keeps a shear stress of about 1 GPa, and aged them: it put a vacancy (neutral, and +2) or a proton at each O, or a hydride beside each metal atom, relaxed, undid that and relaxed again, and kept any form that was over 0.04 eV lower with no O–O or metal–metal bond. A wider search can still find lower ones. A sputtered or ALD film isn't made so, and its structure may differ.", "known_errors": "Against PySCF's r²SCAN with all electrons in 11 small molecules, the gradients at In, Ga and Zn were on average 10 to 12% too small with the usual potentials, and 2 to 4% with semicore ones, which free the next s and p shells. With either they were about 4% too small at O, and 3% too large at H. In four cells of amorphous InGaZnO₄, semicore potentials raised In's by 10%, Ga's by 9% and Zn's by 4%. No value here is corrected for that. In five defects' cells with the usual potentials, a cutoff of 600 eV or four k-points moved an element's in r²SCAN by under 1% on average. No larger cell was tried, and no second code has repeated a film.", "lab_check": "Against seven measured couplings of Zn, Ga and O in crystalline oxides and hydroxides, r²SCAN's median miss was 20%, which misses our bar of 15%, LAK's 20% and HSE06's 18%. r²SCAN's were 20 to 26% too small at three Ga, 43% at the one Zn, and up to 17% too large at three O. With semicore potentials, which we tried afterwards, its median miss was 18%. We found none at In or H, or in a film.", "series": "Quadrupole couplings: single H atoms in oxygen vacancies in amorphous InGaZnO₄ of low density (5.53 g/cm³)", "cell": {"name": "cell 6, site 106", "atoms_with_no_defect": "In24 Ga24 Zn24 O96", "side_Å": 13.27, "film's_density_g/cm³": 5.53}, "charge": "+1", "hydrogen_is": "H on metal", "metals_about_the_vacant_site_in_the_perfect_film": "In2Ga", "atoms_within_4_Å_of_the_defect_or_described_below,_by_their_numbers_in_this_cell,_xyz_in_Å": "the vacant site: -0.42 -0.61 0.85; H 167: 0.00 0.00 0.00; In 2: 1.13 0.79 1.18; In 9: -0.07 -1.64 -1.06; O 149: -0.14 -2.78 0.65; Ga 29: -0.55 -3.02 2.42; O 121: -1.24 -0.77 -2.54; O 143: 2.62 -0.75 1.20; O 145: -0.39 2.05 2.36; O 134: 1.39 2.70 0.44; O 127: -1.48 2.12 -1.91; O 98: 2.03 -2.14 -1.34; O 152: -2.44 -2.68 -0.98; O 129: -2.40 -2.96 2.43; O 77: -0.14 -2.15 3.98; O 161: 1.91 0.76 3.21; Zn 70: -2.36 2.31 2.40; Ga 37: -3.06 2.06 -1.07; Zn 48: -3.16 -1.27 -2.07", "nuclei": [{"nucleus": "²H of atom 167", "is": "an H on metal", "neighbours_(and_how_many_O_each_metal_has)": "In at 1.82 Å (4 O), In at 1.95 Å (5 O); nearest O at 2.85 and 2.93 Å", "C_Q_MHz": {"r²SCAN": 0.066, "LAK": 0.07, "HSE06": 0.068}, "η": {"r²SCAN": 0.17, "LAK": 0.17, "HSE06": 0.17}}, {"nucleus": "¹⁷O of atom 152", "is": "the most changed O within 4 Å", "neighbours_(and_how_many_O_each_metal_has)": "Zn at 1.93 Å (4 O), In at 2.05 Å (4 O), In at 2.21 Å (5 O), In at 2.59 Å (5 O)", "from_the_defect_Å": 3.42, "in_the_perfect_film": "Zn at 1.91 Å (4 O), In at 2.05 Å (4 O), In at 2.25 Å (6 O), In at 2.52 Å (6 O)", "moved_from_there_Å": 0.14, "in_the_perfect_film_in_r²SCAN": {"C_Q_MHz": 3.83, "η": 0.24}, "C_Q_MHz": {"r²SCAN": 4.06, "LAK": 3.76, "HSE06": 4.24}, "η": {"r²SCAN": 0.19, "LAK": 0.19, "HSE06": 0.19}}, {"nucleus": "¹¹⁵In of atom 2", "is": "the nearest metal to an H on metal", "neighbours": "O at 2.07, 2.14, 2.17 and 2.30 Å; H at 1.82 Å; nearest metal Ga at 2.96 Å", "from_the_defect_Å": 1.82, "in_the_perfect_film": "O at 2.06, 2.07, 2.15, 2.16 and 2.29 Å; nearest metal Ga at 2.95 Å", "moved_from_there_Å": 0.17, "in_the_perfect_film_in_r²SCAN": {"C_Q_MHz": 221, "η": 0.79}, "C_Q_MHz": {"r²SCAN": 292, "LAK": 284, "HSE06": 304}, "η": {"r²SCAN": 0.09, "LAK": 0.09, "HSE06": 0.06}}], "other_atoms_within_4_Å": {"columns": "the atom (and its neighbours), its distance from the defect in Å, C_Q in MHz in the perfect film in r²SCAN, the same here in r²SCAN, LAK and HSE06, and η here in r²SCAN", "rows": ["In 9 (5 O and 1 H, was 6 O) 1.95 226 242 239 250 0.72", "O 149 (InGaZn, was In2GaZn) 2.19 -2.83 4.40 4.08 4.61 0.79", "Ga 29 (4 O) 2.88 19.8 28.8 28.7 29.9 0.24", "O 121 (In2Zn2) 2.93 -3.16 -3.07 -2.75 -3.31 0.84", "O 143 (In2Ga) 2.97 4.95 4.92 4.41 5.23 0.42", "O 145 (InGaZn2) 3.06 1.49 -1.14 -1.20 -1.18 0.71", "O 134 (In2Ga) 3.07 5.11 5.12 4.73 5.39 0.33", "O 127 (InGaZn) 3.22 -5.36 -5.31 -5.01 -5.46 0.85", "O 98 (In2Ga) 3.24 5.64 5.59 5.16 5.83 0.32", "O 129 (InGaZn) 3.45 4.93 5.47 4.92 5.70 0.40", "O 77 (InGa2) 3.50 -4.93 4.27 3.93 4.53 0.66", "O 161 (InGaZn2) 3.59 -3.21 -2.94 -2.74 -3.06 0.78", "Zn 70 (4 O) 3.84 -8.0 -8.5 -8.5 -8.8 0.56", "Ga 37 (4 O) 3.84 -23.5 -23.7 -23.7 -24.8 0.51", "Zn 48 (4 O) 3.99 -23.7 -23.0 -23.3 -24.1 0.15"]}, "run_times": ["r²SCAN ground state, with core levels and field gradients, in VASP, 2 runs (168 atoms): 691 to 847 s each on 16 vCPUs (AMD EPYC, Intel Xeon).", "LAK ground state, with core levels and field gradients, in VASP (168 atoms): 825 s on 16 vCPUs (Intel Xeon).", "HSE06 ground state, with core levels and field gradients, in VASP (168 atoms): 4,970 s on 16 vCPUs (Intel Xeon)."]}